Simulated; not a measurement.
{"formula": "K2NpCl6", "space_group": "C2/m", "property": "refractive index and optical absorption", "method": {"name": "r²SCAN+rVV10 by independent particles, moved to HSE06's gap, without excitons, local fields, phonons or spin–orbit coupling", "program": "dft", "known_error": "We have no test on magnets, and in our tests on 54 other crystals with direct gaps over 1.2 eV, it missed the refractive index measured below the gap by 3% on average."}, "notes": ["Spin–orbit coupling, which is left out, splits a partly filled f shell, and may change the gap and this spectrum markedly.", "The onsets share the error of HSE06's gap. We have no test on such magnets, and in our tests on four magnetic dioxides of actinides HSE06 missed the measured gap by 0.3 eV on average.", "Coordinates of k are in the reciprocal axes of the conventional cell.", "The remaining notes are on the crystal's structure and ground state.", "A partly filled 5f shell has several states in r²SCAN, and a calculation can end in one that is up to 0.1 eV per atom above the lowest, with another gap and another ranking of the magnetic orders.", "The ground state's moments on neptunium are the spins alone, without the orbital moments that spin–orbit coupling brings. The real moments on neptunium, and their order, may be quite different, or they may vanish.", "r²SCAN puts the filled 5f levels of neptunium too high and the empty ones too low, so the real gap may be much wider than r²SCAN's, as it was by 1.5 to 2 eV in our tests of three dioxides.", "With spin–orbit coupling a gap in r²SCAN+rVV10 is usually too narrow, so it needn't be nearer the real one than the gap without.", "r²SCAN+rVV10 can choose the wrong magnetic order, or give one to a crystal that really has none."], "caution": "Some of these results are doubtful; see the notes after them.", "values": {"refractive_index_at_long_wavelengths": 1.7, "electronic_permittivity": 2.88, "refractive_index_at_589_nm": 1.72, "birefringence_at_long_wavelengths": 0.009, "birefringence_at_589_nm": 0.009, "abbe_number": 37, "onset_of_direct_absorption_at_1_per_μm_eV": 3.78, "onset_above_band_gap_eV": 0.18, "onset_of_direct_absorption_at_10_per_μm_eV": 5.12, "direct_absorption_at_589_nm_per_μm": 0, "efficiency_of_an_ideal_solar_cell_0.5_μm_thick_by_direct_absorption_percent": 0.3}, "structure": {"cell": {"a": 12.426, "b": 7.14, "c": 7.356, "beta": 125.7}, "sites": [["K", "4i", 0.242, 0, 0.7301], ["Np", "2a", 0, 0, 0], ["Cl", "4i", 0.2498, 0, 0.161], ["Cl", "8j", 0.0465, 0.2533, 0.2921]], "relaxed_in": "r²SCAN+rVV10", "starting_structure": "a guess, made by putting other elements into another crystal's structure, and relaxing or resizing it with learned potentials"}, "ground_state": {"method": "r²SCAN+rVV10", "program": "dft", "energy_above_hull_meV_per_atom": 12, "magnetic_order": "ferromagnetic", "kind_of_order_is_decided_in_this_method": false}, "notes_on_the_results": {"notes": ["Every transition is moved up by 1.83 eV, which makes the least direct gap 3.62 eV, as in HSE06. That is also its band gap, to within 0.02 eV.", "The transition across r²SCAN+rVV10's least direct gap, at the zone-boundary point k = (0, 0, 0.5), is forbidden or nearly so: its Kane energy 2|p|²/m is under 0.01 eV. The first transition at that point whose mean Kane energy is 1 eV or more lies 2.97 eV higher.", "The polarisations' onsets lie close together: their spread, from where one reaches 1 per μm to where all do, is 0.04 eV.", "Up to 11 eV, the mean ε₂, smoothed by 0.1 eV, has peaks of 0.98 at 5.2 eV, 1.2 at 6.1 eV, 4.0 at 6.7 eV and 3.3 at 8.9 eV.", "The shift exceeds the gap that it corrects, so the strength of the absorption near the edge is uncertain. Where that absorption is strong, the index is uncertain too, even at long wavelengths. In a magnet one shift for all transitions is crude, and those within an ion's own shell, which colour many such crystals, are missing. With Np, spin–orbit coupling could lower the edge by anything from almost nothing to about 1.2 eV, and no value from this spectrum is corrected for that. If p, d or f levels of Np form a band edge, spin–orbit coupling mixes them, which can brighten a weak or forbidden transition, though not one that parity forbids. r²SCAN+rVV10 misplaces the f levels of Np, so the transitions from or to them are unreliable.", "The remaining notes are on the crystal's structure and ground state.", "The crystal lies 12 meV per atom above another structure of this formula, one from Alexandria in space group P2_1/c.", "The magnetic order is undecided, since the lowest states are too close to rank with confidence. The spins lie 7.1 Å or more apart and hardly couple, so they would be paramagnetic at all but the lowest temperatures.", "The gap depends on the order: in r²SCAN+rVV10 and on the same k-points, another state, with opposed spins and no net moment, has a gap that is 0.09 eV wider."]}, "run_times": {"this_property": ["HSE06 single point with band energies, 2 runs (9 atoms, 3×3×3 k-mesh, bands at 8 k-points, spin-polarised): 1.7 to 2.0 min each on 16 vCPUs.", "PBEsol+U single point, 2 runs (9 atoms, 2×2×2 k-mesh, spin-polarised): 9 to 13 s each on 4 vCPUs (Intel Xeon).", "PBEsol+U search for the lowest filling of the orbitals (9 atoms, 2×2×2 k-mesh, spin-polarised, light settings): 57 s on 4 vCPUs (Intel Xeon).", "r²SCAN+rVV10 single point with independent-particle optics, 2 runs (9 atoms, 180 k-points, spin-polarised): 24 s (1 k-point for the optics, 30 empty bands) and 5.4 min (60 empty bands, k·p interpolation between the k-points) on 16 vCPUs.", "Together these used 2.6 vCPU-hours."]}}